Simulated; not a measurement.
{"formula": "CdSe", "space_group": "P6_3mc", "property": "point defect", "of": {"defect": "O on Se's site"}, "method": {"name": "HSE06 supercell at one k-point, with the atoms relaxed from where r²SCAN+rVV10 left them after a search in PBEsol, and corrected for its size, with r²SCAN+rVV10's changes of energy in a larger supercell of 96 atoms", "program": "VASP 6.6.1, with our DFT code for the band gap and the permittivities, and pydefect 0.10.1 for the correction", "known_error": "This sort of defect wasn't checked systematically, but donors' levels deeper than 0.1 eV were 0.3 eV from measured ones on average, and anion vacancies' 0.5 eV; those tests had no larger supercell and no relaxation in the hybrid."}, "notes": ["Charges from +2 to −2 were calculated, in a supercell of 48 atoms whose images lie 11.1 Å apart. There, at one mean-value k-point, away from Γ, VASP relaxed 19 defect structures with PBEsol, and then, with r²SCAN+rVV10, the best at each charge that the defect held. A relaxation stops, often at its first step in the second functional, once it is predicted to gain under 4 meV more in the first or 8 meV in the second, and that gain is counted. One that runs out of steps may have up to 50 meV left. The size correction (after Kumagai and Oba) uses a static permittivity of 9.4 to 9.9 by axis.", "An electron that might trap itself beside it wasn't sought. Only the nearest neighbours are listed, so longer bonds may be left out."], "caution": "The crystal's structure or ground state is in some doubt; see the notes after the results.", "values": {"host_band_gap_eV": 1.58, "stable_charges": [0], "transition_levels": []}, "structure": {"cell": {"a": 4.317, "c": 7.042}, "sites": [["Cd", "2b", "1/3", "2/3", 0], ["Se", "2b", "1/3", "2/3", 0.3757]], "relaxed_in": "r²SCAN+rVV10", "starting_structure": "a measured one from the Crystallography Open Database"}, "ground_state": {"method": "r²SCAN+rVV10", "program": "our DFT code", "energy_above_hull_meV_per_atom": 0, "magnetic_order": "none"}, "notes_on_the_results": {"notes": ["VASP then relaxed the perfect cell and three of the defect's structures in HSE06, on the same lattice but without dispersion forces. The perfect cell's atoms hardly moved. The valence-band top is the perfect cell's highest level, moved by r²SCAN's step from its k-point to the true top, and the gap of 1.6 eV is HSE06's by our DFT code.", "With r²SCAN+rVV10, VASP also relaxed the states that are stable or nearly so in a larger supercell, of 96 atoms whose images lie 14.1 Å apart, and corrected them likewise. That changed their energies by −0.05 eV at 0. HSE06 wasn't run in that cell, and its energies at those charges are given the same changes.", "The defect is neutral at every Fermi level, with no level found in the gap. No positive state was found to be stable in the gap (though the crossing (+2/0) lies only 0.37 eV inside the valence band). No negative state was found to be stable in the gap.", "Counting from the valence-band top, the study from r²SCAN+rVV10's energies, in the same gap, has no level in the gap.", "At a charge of 0, it has 4 Cd at 2.27 Å, where Se had 4 Cd at 2.64 Å.", "At a charge of +2 it can rearrange, but the best such structure that was found misses being stable by 0.74 eV where it comes nearest: it has 1 Se at 1.82 Å and 2 Cd at 2.31 Å, where Se had 4 Cd at 2.64 Å, and lies 1.4 Å off the site, and one Se atom has moved 1.5 Å towards the defect's site.", "The defect's own relaxation in HSE06 gained 0.01 eV at +2, 0.01 eV at +1 and 0.00 eV at 0.", "The remaining notes are on the crystal's structure and ground state.", "At its size, the gap in r²SCAN+rVV10 is typically 20 to 40% too narrow, by our tests, and can be under half the real one."]}, "run_times": {"this_property": ["Our DFT code, r²SCAN single point, 2 runs (4 atoms): 6 s (108 k-points) and 7 s (486 k-points) on 4 vCPUs (AMD EPYC).", "Our DFT code, r²SCAN single point with band energies, 3 runs (4 atoms): from 5 s (108 k-points, bands at 3 k-points) to 8 s (108 k-points, bands at 64 k-points) on 4 vCPUs (AMD EPYC), summing to 20 s.", "Our DFT code, HSE06 single point (4 atoms, 196 k-points): 13 s on 16 vCPUs (AMD EPYC).", "Our DFT code, r²SCAN DFPT Γ-point phonons, permittivity and Born charges with their ground state (4 atoms, 245 k-points, 700-point k-mesh for the density and further k-points of its own for the field's response): 83 s on 4 vCPUs (AMD EPYC).", "pydefect, finite-size charge corrections, 23 runs: 2 to 3 s each on 4 vCPUs (AMD EPYC), summing to 64 s.", "Its runs, timed or not, include those on the perfect crystal, and the semilocal search for the defect's structures."]}}